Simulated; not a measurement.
{"formula": "C12H8BrFO", "space_group": "Cc", "property": "relaxed structure and formation energy", "method": {"name": "r²SCAN+rVV10", "program": "dft", "known_error": "On molecular and organic crystals with hydrogen in our tests, none with a Hubbard U, it put 14 formation energies 0.1 eV per atom below their measured enthalpies, and made volumes 5% too small, on average. Its competing phases and elements may have used any of our builds. Put on one zero, their energies agreed within 0.13 meV per atom in nine of ten, but about one magnetic run in fifty ended in another state."}, "notes": ["A learned potential took the relaxation's first steps, and DFT finished it. No distortion of lower symmetry was looked for, except any that an order of spins or orbitals brings, so the crystal may be unstable against one.", "The hull is built from a list of measured and predicted phases of these elements, in the same method. Most of those were relaxed by a learned potential and then loosely by DFT, which in a few left the potential's cell as it was.", "The formation energy leaves out zero-point energy, which matters with so much hydrogen.", "The cohesive energy is relative to free atoms, and not to free molecules.", "An organic compound can lie far above the hull and still keep, since its bonds change only over high barriers.", "The groups are judged by their atoms' distances, and leave out bonds to metals.", "A label such as C1 counts that element's sites, in the structure's order.", "The formation energy is relative to graphite, H₂ molecules, O₂ molecules, solid Br₂ and F₂ molecules.", "Our list of phases has no other structure of this formula, so none was compared.", "In a crystal of molecules, the gap in r²SCAN+rVV10 was typically 35 to 45% narrower than by G₀W₀ in our tests."], "structure": {"cell": {"a": 5.87, "b": 22.965, "c": 7.314, "beta": 93.66}, "sites": [["C", "4a", 0, 0.0074, 0], ["C", "4a", 0.0138, 0.2987, 0.6712], ["C", "4a", 0.0404, 0.3025, -0.0029], ["C", "4a", 0.1344, 0.1183, 0.8944], ["C", "4a", 0.2056, 0.0159, 0.92], ["C", "4a", 0.2142, 0.331, 0.6698], ["C", "4a", 0.242, 0.3337, 0.9988], ["C", "4a", 0.2739, 0.0707, 0.865], ["C", "4a", 0.3309, 0.348, 0.8327], ["C", "4a", 0.3621, 0.445, 0.5304], ["C", "4a", 0.4319, 0.3898, 0.4793], ["C", "4a", 0.4247, 0.2158, 0.3366], ["H", "4a", 0.1825, 0.1615, 0.8521], ["H", "4a", 0.2022, 0.4508, 0.5944], ["H", "4a", 0.2686, 0.2406, 0.3412], ["H", "4a", 0.3281, 0.3465, 0.128], ["H", "4a", 0.4333, 0.0766, 0.8006], ["H", "4a", 0.4298, 0.2152, 0.0426], ["H", "4a", 0.4474, 0.4643, 0.0396], ["H", "4a", 0.4899, 0.3719, 0.8307], ["O", "4a", 0.2958, 0.3416, 0.5006], ["Br", "4a", 0.3976, 0.0493, 0.3879], ["F", "4a", 0.4525, 0.2104, 0.6593]], "relaxed_in": "r²SCAN+rVV10", "before_relaxation": {"source": "a measured one from the Crystallography Open Database", "space_group": "Cc", "cell": {"a": 6.003, "b": 23.186, "c": 7.433, "beta": 91.48}, "sites": [["C", "4a", 0, 0.0071, 0], ["C", "4a", 0.0251, 0.3015, 0.6858], ["C", "4a", 0.0576, 0.3031, 0.0048], ["C", "4a", 0.1338, 0.1171, 0.8989], ["C", "4a", 0.2018, 0.0156, 0.9209], ["C", "4a", 0.2213, 0.3323, 0.6767], ["C", "4a", 0.2541, 0.3335, 0.9989], ["C", "4a", 0.272, 0.07, 0.8687], ["C", "4a", 0.3394, 0.3479, 0.8321], ["C", "4a", 0.3642, 0.4458, 0.5314], ["C", "4a", 0.4334, 0.3914, 0.4825], ["C", "4a", 0.4416, 0.2135, 0.3513], ["H", "4a", 0.1769, 0.1547, 0.8624], ["H", "4a", 0.2244, 0.4509, 0.5862], ["H", "4a", 0.3068, 0.2347, 0.3587], ["H", "4a", 0.3307, 0.3444, 0.107], ["H", "4a", 0.4116, 0.0751, 0.8134], ["H", "4a", 0.4473, 0.2095, 0.0782], ["H", "4a", 0.4542, 0.4694, 0.0329], ["H", "4a", 0.4764, 0.3682, 0.8249], ["O", "4a", 0.2974, 0.3433, 0.506], ["Br", "4a", 0.3898, 0.0489, 0.385], ["F", "4a", 0.475, 0.2103, 0.6673]]}}, "values": {"formation_energy_eV_per_atom": -0.13, "energy_above_hull_meV_per_atom": 252, "cohesive_energy_eV_per_atom": 5.19, "band_gap_eV": 3.46, "gap_is_direct": false, "least_direct_gap_eV": 3.52, "density_g_per_cm3": 1.8, "volume_Å3_per_atom": 10.7, "magnetic_order": "none", "covalent_groups_of_non_metals_per_formula_unit": {"C12H8BrFO": 1}, "dimensions_of_bonding": 0, "is_polar": true, "nearest_neighbours_Å": {"C–H": 1.08, "C–F": 1.36, "C–C": 1.38, "C–O": 1.38, "C–Br": 1.9}, "neighbours": {"C1, C2, C4, C7, C8, C9, C10 and C12": "1 H at 1.08 Å and 2 C at 1.38 to 1.39 Å (C–C–C 118 to 120°)", "C3": "1 F at 1.36 Å and 2 C at 1.38 Å", "C5": "2 C at 1.39 Å (122° apart) and 1 Br at 1.90 Å", "C6 and C11": "1 O at 1.38 Å and 2 C at 1.39 Å", "H1, H2, H3, H4, H5, H6, H7 and H8": "1 C at 1.08 Å", "O": "2 C at 1.38 Å (119° apart)", "Br": "1 C at 1.90 Å", "F": "1 C at 1.36 Å"}, "lowest_mixture_of_other_formulas": [{"formula": "C", "share_of_atoms": 0.478}, {"formula": "CH4", "space_group": "I-43m", "share_of_atoms": 0.217, "formation_energy_eV_per_atom": -0.258, "structure_is_from": "the Materials Project"}, {"formula": "(H3O)Br", "space_group": "R3m", "share_of_atoms": 0.217, "formation_energy_eV_per_atom": -0.827, "structure_is_from": "the Materials Project"}, {"formula": "HF", "space_group": "Cmc2_1", "share_of_atoms": 0.087, "formation_energy_eV_per_atom": -1.678, "structure_is_from": "our own calculations"}], "energy_above_that_mixture_meV_per_atom": 252}, "measured": ["Measured at 150 K: a = 6.003 Å, b = 23.186 Å, c = 7.433 Å and β = 91.48° (Acta Crystallographica B, 2008; COD 2103051). The relaxed volume is 4.9% smaller. In the measured cell, the relaxed fractional coordinates put every atom but H within 0.12 Å of its measured place, and every H within 0.28 Å. A measured place of H is often rough, above all where it was found with X-rays, which hardly see H and put it too near the atom that it is bonded to.", "Measured: volume 11.24 Å³/atom (150 K, diffraction)."], "notes_on_the_results": {"notes": ["The strongest bonds, judged by their lengths, form separate C₁₂H₈OBrF groups, and the shortest contact between those is H–H at 2.30 Å. Between atoms other than H it is C–F at 3.11 Å.", "No moments survive from a start with parallel spins.", "The band gap is indirect, from Γ to the zone-boundary point k = (0.5, 0.5, 0). The least direct gap lies at Γ. Here k is in the reciprocal axes of the conventional cell."]}, "run_times": {"relaxation_and_ground_state": ["The learned potential PET-MAD, first guess at the structure, which DFT may not use (46 atoms): 56 s on 4 vCPUs (AMD EPYC).", "r²SCAN+rVV10 single point (46 atoms, 24 k-points, spin-polarised): 14 s on 16 vCPUs (AMD EPYC).", "r²SCAN+rVV10 relaxation, 3 runs (46 atoms): from 12 s (24 k-points, 2 steps) to 38 s (24 k-points, 13 steps) on 16 vCPUs (AMD EPYC), summing to 72 s.", "r²SCAN+rVV10 single point with band energies, 2 runs (46 atoms, 24 k-points): 12 s (bands at 22 k-points) and 27 s (bands at 81 k-points) on 16 vCPUs (AMD EPYC).", "Together these used 37 vCPU-minutes."]}}